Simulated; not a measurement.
{"formula": "RbHoO2", "space_group": "R-3m", "property": "effective masses", "method": {"name": "r²SCAN without spin–orbit coupling or phonons, as the bare bands' conductivity masses, averaged over each edge's carriers at 300 K", "program": "Our DFT code and BoltzTraP2 26.3.1", "known_error": "We have no test with 4f electrons in the core, and in our tests against HSE06 with spin–orbit coupling, r²SCAN's mean masses were 8% off for the electrons of 12 semiconductors and 13% off for the holes of nine, which were mostly too light."}, "notes": ["A carrier's mass is the harmonic mean over directions.", "The distance to the next band is the least at one k-point, among the states within 0.1 eV of the edge.", "Real 4f levels, which are left out, can lie within the gap, and then take the place of a band edge.", "Coordinates of k are in the reciprocal axes of the conventional cell.", "The remaining notes are on the crystal's structure and ground state.", "Ho is calculated as trivalent, with its 4f electrons held in the core, so their moment and levels are left out. Its PAW file is pslibrary's, regenerated with an added f projector that was set by agreement with VASP.", "The gap in r²SCAN is usually too narrow, but the 4f levels that are left out, above all Pr's and Tb's, can really lie inside a wide gap, and make the real one narrower still."], "values": {"electron_mass_mₑ": 0.58, "electron_masses_by_direction_mₑ": {"in the ab plane": 0.55, "along c": 0.64}, "electron_density_of_states_mass_mₑ": 1.3, "effective_density_of_conduction_states_at_300_K_per_cm3": 3.7e+19, "conduction_bottom_at": "zone-boundary point k = (0, 0.5, 1)", "distance_to_the_next_conduction_band_eV": 2.57, "hole_mass_mₑ": 2.1, "hole_masses_by_direction_mₑ": {"in the ab plane": 1.8, "along c": 3.4}, "hole_density_of_states_mass_mₑ": 6.7, "effective_density_of_valence_states_at_300_K_per_cm3": 4.4e+20, "valence_top_at": "Γ", "distance_to_the_next_valence_band_eV": 0.0}, "structure": {"cell": {"a": 3.456, "c": 19.498}, "sites": [["Rb", "3a", 0, 0, 0], ["Ho", "3b", 0, 0, 0.5], ["O", "6c", 0, 0, 0.225]], "relaxed_in": "r²SCAN", "starting_structure": "a measured one from the Crystallography Open Database"}, "ground_state": {"method": "r²SCAN", "program": "our DFT code", "energy_above_hull_meV_per_atom": 0, "magnetic_order_without_4f_moments": "none"}, "notes_on_the_results": {"notes": ["Two bands meet at the valence top."]}, "run_times": {"this_property": ["Our DFT code, r²SCAN single point with band energies, 5 runs (4 atoms, 196 k-points): from 7 s (bands at 98 k-points) to 13 s (bands at 295 k-points) on 4 vCPUs (AMD EPYC), summing to 49 s.", "BoltzTraP2, band interpolation and Boltzmann transport (4 atoms, 4 bands, 607 irreducible k-points): 12 s on 4 vCPUs (AMD EPYC).", "Together these used 4.1 vCPU-minutes."]}}